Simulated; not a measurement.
{"material": "amorphous Si₀.₅Y₀.₅O₁.₅N₀.₁₇ on 4H-SiC", "family": "amorphous insulators on GaN and silicon carbide", "design": {"channel": "4H-SiC", "host": "Si", "guest": "Y", "share": 0.5, "nitrogen": 0.1}, "what": "one cell of amorphous Si₀.₅Y₀.₅O₁.₅N₀.₁₇", "formula": "Y21N7O63Si21", "method": "Quenched from the melt with the learned potential PET-MAD, which also gave the vibrations, and relaxed with its cell in r²SCAN (our DFT code). The gap with vibrations is from one snapshot, so its difference from the gap at rest is noisy. A gap is at Γ. It passes over one filled level for every 20 anions, and up to as many empty ones that are spread over fewer than ten atoms. The optical permittivity is from r²SCAN in VASP.", "check_against_measurements": {"summary": "Barriers for holes were compared with 18 photoemission values from three groups, mostly of simple oxides on GaN. A change of insulator within one group's values was 0.63 eV off, against 1.03 eV for predicting no change, but among the metal oxides alone it was hardly better than predicting no change. Barriers for electrons failed the same check (1.6 eV off, no better than no change), and oxynitrides, the interface's own dipole and the other properties are unchecked.", "properties": {"barrier for holes": {"bar": "missed, with an error in a change of 0.63 eV, where 0.5 was allowed and predicting no change gives 1.03", "least_change_taken_as_resolved": "0.65 eV"}}, "failed": {"barrier for electrons": "an error in a change of 1.63 eV, against a bar of 0.50 and 1.60 for predicting no change"}}, "known_limit": "Against 12 measured cases on GaN and SiC, ten of this method's conduction edges were within about 0.8 eV, as often high as low. MgO's was about 3 eV too low, and that of an oxide of Al and Ti 1.5 eV too high. So a change in the barrier for electrons between insulators was no better than predicting none.", "caveats": ["By our own rule, a cell is partly crystallised if its cations' strongest Bragg peak is over half a perfect crystal's. Glassy ones have 0.15 to 0.4 of it, and some lie between.", "The hybrid's gaps of these glasses can miss those of real films by about 2 eV either way. Silica's is 9.9 eV against a measured 8.9 (Afanas'ev and Stesmans, 2000), and MgO's barriers on GaN are 2.3 eV for holes and 0.1 for electrons, against a measured 1.2 and 2.8 (Supardan and colleagues, 2019)."], "quench_ps": 13.8, "partly_crystallised": false, "density_g_cm3": 3.837, "optical_permittivity_zz": 3.18, "gap_ev": {"r2scan": 4.027, "hse06": 4.925, "dielectric_dependent_pbe0": 6.201, "dielectric_dependent_pbe0_with_vibrations": 6.346}, "cations": {"Si": {"anions_around": 4.0, "median_bond_angstrom": 1.636}, "Y": {"anions_around": 6.81, "median_bond_angstrom": 2.348}}, "largest_force_left_ev_angstrom": 0.039, "structure_from_learned_potential": {"lattice_angstrom": [[11.576, 0.0, 0.0], [0.0, 11.576, 0.0], [0.0, 0.0, 11.576]], "sites_fractional": [["Y", 0.0691, 0.6662, 0.2615], ["Si", 0.0007, 0.7532, 0.0247], ["O", 0.3327, 0.8505, 0.1136], ["Y", 0.0266, 0.8842, 0.7571], ["N", 0.4184, 0.1413, 0.5701], ["O", 0.8946, 0.0207, 0.6934], ["Y", 0.4588, 0.3427, 0.5046], ["Y", 0.504, 0.1738, 0.7493], ["Y", 0.5088, 0.3005, 0.1992], ["O", 0.9649, 0.7167, 0.4207], ["Si", 0.5873, 0.8341, 0.4334], ["O", 0.3377, 0.1211, 0.8096], ["O", 0.76, 0.5563, 0.7211], ["O", 0.9771, 0.2151, 0.3414], ["O", 0.2115, 0.181, 0.3954], ["O", 0.0119, 0.4695, 0.2674], ["O", 0.8311, 0.1433, 0.895], ["O", 0.405, 0.524, 0.7396], ["O", 0.1041, 0.2995, 0.5994], ["Y", 0.5458, 0.8771, 0.114], ["O", 0.3666, 0.9152, 0.5587], ["O", 0.933, 0.9464, 0.4358], ["O", 0.0219, 0.8824, 0.9629], ["Y", 0.3364, 0.7922, 0.3089], ["O", 0.2907, 0.421, 0.4449], ["Y", 0.7395, 0.6388, 0.9426], ["N", 0.5286, 0.7925, 0.3093], ["O", 0.5978, 0.3063, 0.6362], ["O", 0.7915, 0.4706, 0.4702], ["Y", 0.0965, 0.5595, 0.8777], ["O", 0.5896, 0.2929, 0.899], ["Si", 0.7263, 0.2559, 0.6444], ["Y", 0.7748, 0.0217, 0.5046], ["Si", 0.3031, 0.4356, 0.7563], ["O", 0.1594, 0.7343, 0.7876], ["O", 0.6536, 0.1789, 0.1415], ["Si", 0.3095, 0.4906, 0.321], ["Y", 0.1266, 0.9946, 0.3898], ["O", 0.3706, 0.6445, 0.1476], ["Si", 0.4257, 0.0262, 0.4832], ["Si", 0.8404, 0.4531, 0.7781], ["Y", 0.2375, 0.3174, 0.0561], ["O", 0.7467, 0.1184, 0.3401], ["O", 0.3275, 0.1881, 0.1793], ["O", 0.7412, 0.941, 0.8313], ["O", 0.4418, 0.2244, 0.357], ["Si", 0.3284, 0.1504, 0.3152], ["O", 0.5412, 0.936, 0.9395], ["N", 0.3462, 0.0087, 0.3567], ["Y", 0.2385, 0.1702, 0.6393], ["Si", 0.9899, 0.4024, 0.1455], ["O", 0.819, 0.4515, 0.9158], ["O", 0.2536, 0.6194, 0.3399], ["O", 0.7092, 0.9533, 0.1852], ["Si", 0.9792, 0.8301, 0.5047], ["Si", 0.7403, 0.0865, 0.2046], ["O", 0.191, 0.4939, 0.6899], ["Si", 0.6124, 0.886, 0.8337], ["Y", 0.1173, 0.3526, 0.392], ["N", 0.145, 0.7091, 0.0605], ["Si", 0.6616, 0.4993, 0.4201], ["O", 0.5389, 0.9382, 0.718], ["O", 0.3857, 0.7684, 0.7276], ["O", 0.3471, 0.3184, 0.6915], ["N", 0.6559, 0.723, 0.0923], ["O", 0.6829, 0.5979, 0.3229], ["O", 0.727, 0.8377, 0.4388], ["O", 0.6307, 0.7484, 0.8161], ["Y", 0.8087, 0.3074, 0.3586], ["O", 0.445, 0.4718, 0.2925], ["Y", 0.8935, 0.5971, 0.5695], ["Si", 0.2855, 0.7771, 0.8267], ["N", 0.9284, 0.7412, 0.149], ["O", 0.1547, 0.8461, 0.2824], ["O", 0.2704, 0.9078, 0.8811], ["O", 0.0566, 0.2689, 0.1434], ["O", 0.2422, 0.4149, 0.8825], ["Si", 0.8026, 0.0607, 0.7902], ["O", 0.6221, 0.424, 0.0878], ["Si", 0.2352, 0.0451, 0.8629], ["Si", 0.5439, 0.4091, 0.9664], ["O", 0.1417, 0.0421, 0.7566], ["Si", 0.9914, 0.1625, 0.2115], ["N", 0.9755, 0.4838, 0.7302], ["Si", 0.2919, 0.7188, 0.0613], ["O", 0.5742, 0.5275, 0.8984], ["O", 0.5389, 0.7691, 0.56], ["O", 0.9425, 0.6767, 0.9182], ["O", 0.8065, 0.326, 0.7307], ["Y", 0.1573, 0.9369, 0.0916], ["O", 0.0582, 0.4529, 0.0357], ["O", 0.4217, 0.3727, 0.0306], ["Y", 0.5508, 0.5933, 0.1828], ["O", 0.6991, 0.126, 0.7066], ["O", 0.562, 0.9755, 0.4685], ["O", 0.3386, 0.6986, 0.9296], ["O", 0.2345, 0.4127, 0.2297], ["Y", 0.764, 0.2801, 0.002], ["O", 0.0747, 0.0533, 0.2143], ["O", 0.6292, 0.372, 0.3592], ["Si", 0.0759, 0.4322, 0.6357], ["O", 0.8688, 0.126, 0.1516], ["O", 0.1942, 0.0964, 0.9849], ["Si", 0.457, 0.8512, 0.6422], ["O", 0.0402, 0.4889, 0.5117], ["O", 0.1047, 0.8787, 0.5473], ["O", 0.9186, 0.7843, 0.6246], ["Y", 0.7709, 0.77, 0.2494], ["O", 0.8561, 0.3631, 0.1532], ["O", 0.7918, 0.2194, 0.5291], ["Y", 0.5644, 0.5968, 0.7073], ["O", 0.569, 0.52, 0.5223]]}, "structure_after_r2scan": {"lattice_angstrom": [[11.831, -0.141, 0.05], [-0.141, 11.458, -0.185], [0.05, -0.185, 11.379]], "sites_fractional": [["Y", 0.0703, 0.6649, 0.2601], ["Si", 0.0029, 0.7561, 0.0275], ["O", 0.3384, 0.832, 0.1226], ["Y", 0.0197, 0.8877, 0.7699], ["N", 0.4147, 0.1326, 0.5756], ["O", 0.8914, 0.0199, 0.6925], ["Y", 0.45, 0.3549, 0.5192], ["Y", 0.5042, 0.1612, 0.7497], ["Y", 0.5142, 0.299, 0.2018], ["O", 0.974, 0.7151, 0.4253], ["Si", 0.5867, 0.8298, 0.4321], ["O", 0.3362, 0.1281, 0.8143], ["O", 0.7676, 0.5619, 0.7271], ["O", 0.9809, 0.2092, 0.3394], ["O", 0.2156, 0.1783, 0.3995], ["O", 0.0167, 0.4662, 0.2708], ["O", 0.8293, 0.1455, 0.8949], ["O", 0.4058, 0.5217, 0.7155], ["O", 0.1046, 0.294, 0.6018], ["Y", 0.5436, 0.8777, 0.1212], ["O", 0.3745, 0.899, 0.5389], ["O", 0.9292, 0.9434, 0.4359], ["O", 0.029, 0.8887, 0.9759], ["Y", 0.3313, 0.8047, 0.3321], ["O", 0.289, 0.4293, 0.4471], ["Y", 0.7416, 0.6452, 0.941], ["N", 0.519, 0.7856, 0.3104], ["O", 0.5941, 0.3028, 0.6384], ["O", 0.7932, 0.4806, 0.4649], ["Y", 0.1007, 0.5633, 0.8817], ["O", 0.5921, 0.2844, 0.8964], ["Si", 0.7209, 0.2583, 0.6466], ["Y", 0.7742, 0.0246, 0.5011], ["Si", 0.3018, 0.4402, 0.7536], ["O", 0.1524, 0.7462, 0.7827], ["O", 0.6567, 0.1761, 0.1396], ["Si", 0.3114, 0.4925, 0.3195], ["Y", 0.1105, 0.0054, 0.3862], ["O", 0.3646, 0.611, 0.1221], ["Si", 0.431, 0.0232, 0.4789], ["Si", 0.8418, 0.4573, 0.7845], ["Y", 0.2462, 0.3107, 0.0547], ["O", 0.7505, 0.1214, 0.3393], ["O", 0.3333, 0.1878, 0.1821], ["O", 0.7327, 0.9426, 0.8278], ["O", 0.4404, 0.236, 0.3657], ["Si", 0.3336, 0.1539, 0.3196], ["O", 0.5386, 0.9397, 0.9452], ["N", 0.3579, 0.0124, 0.3494], ["Y", 0.2364, 0.1642, 0.6392], ["Si", 0.9913, 0.4009, 0.144], ["O", 0.818, 0.462, 0.9243], ["O", 0.2568, 0.6229, 0.3332], ["O", 0.7083, 0.9514, 0.1855], ["Si", 0.9809, 0.834, 0.5087], ["Si", 0.7419, 0.0869, 0.2012], ["O", 0.1871, 0.4952, 0.6952], ["Si", 0.6054, 0.8876, 0.8351], ["Y", 0.1221, 0.3508, 0.3907], ["N", 0.1443, 0.7099, 0.0607], ["Si", 0.6657, 0.5003, 0.4124], ["O", 0.5311, 0.939, 0.7198], ["O", 0.3743, 0.7739, 0.7226], ["O", 0.3364, 0.3182, 0.6872], ["N", 0.6526, 0.7253, 0.09], ["O", 0.68, 0.602, 0.3187], ["O", 0.7234, 0.8365, 0.4353], ["O", 0.6211, 0.7487, 0.8166], ["Y", 0.8165, 0.3116, 0.358], ["O", 0.4451, 0.4726, 0.295], ["Y", 0.9011, 0.5963, 0.5723], ["Si", 0.2774, 0.7829, 0.8243], ["N", 0.929, 0.7342, 0.1509], ["O", 0.1565, 0.8524, 0.2844], ["O", 0.2737, 0.9132, 0.8919], ["O", 0.0553, 0.2679, 0.1364], ["O", 0.2507, 0.4247, 0.8861], ["Si", 0.7981, 0.0617, 0.7871], ["O", 0.6206, 0.4246, 0.0862], ["Si", 0.2371, 0.0498, 0.8692], ["Si", 0.5447, 0.4023, 0.964], ["O", 0.1431, 0.04, 0.7655], ["Si", 0.991, 0.1592, 0.2031], ["N", 0.9756, 0.4788, 0.736], ["Si", 0.2902, 0.7046, 0.0605], ["O", 0.5726, 0.5188, 0.891], ["O", 0.5429, 0.765, 0.5617], ["O", 0.947, 0.6867, 0.9113], ["O", 0.7955, 0.3295, 0.7412], ["Y", 0.1746, 0.9343, 0.0949], ["O", 0.0524, 0.4584, 0.0338], ["O", 0.4265, 0.3598, 0.0282], ["Y", 0.5414, 0.598, 0.1825], ["O", 0.6989, 0.1235, 0.7015], ["O", 0.5654, 0.9747, 0.468], ["O", 0.3226, 0.6939, 0.9193], ["O", 0.2354, 0.408, 0.2301], ["Y", 0.7611, 0.2855, 0.0011], ["O", 0.0717, 0.0502, 0.2046], ["O", 0.6408, 0.3721, 0.3455], ["Si", 0.0743, 0.4273, 0.6397], ["O", 0.8689, 0.122, 0.1467], ["O", 0.1993, 0.1041, 0.9942], ["Si", 0.4552, 0.8464, 0.6378], ["O", 0.0405, 0.4822, 0.5145], ["O", 0.1019, 0.8941, 0.5471], ["O", 0.922, 0.7861, 0.6295], ["Y", 0.7708, 0.769, 0.2439], ["O", 0.8593, 0.3613, 0.1553], ["O", 0.792, 0.2281, 0.5308], ["Y", 0.5708, 0.5903, 0.7068], ["O", 0.5757, 0.5159, 0.5195]]}, "run_times": ["r²SCAN and HSE06 on the channel's crystal in our DFT code (8 atoms): 8 s on 16 vCPUs (Intel Xeon).", "melt, quench and vibrations of the glass with PET-MAD, 6 runs (112 atoms): 2,660 to 3,033 s each on 4 vCPUs (AMD EPYC).", "r²SCAN relaxation of the glass in our DFT code, 6 runs (112 atoms): 192 to 630 s each on 16 vCPUs (AMD EPYC, Intel Xeon).", "levels of the glass in our DFT code, once with HSE06 and twice with dielectric-dependent PBE0, 6 runs (112 atoms): 183 to 418 s each on 16 vCPUs (AMD EPYC, Intel Xeon).", "melt and quench of the insulator on the channel with PET-MAD, 10 runs (281 atoms): 940 to 2,729 s each on 16 vCPUs (AMD EPYC, Intel Xeon).", "r²SCAN relaxation of the stack in our DFT code, 10 runs (377 atoms): 200 to 471 s each on 16 vCPUs (AMD EPYC, Intel Xeon)."]}